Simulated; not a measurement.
{"formula": "Zn2NiAsO6", "space_group": "C2/c", "property": "band gap and magnetic moments under pressure", "method": {"name": "r²SCAN+U (U = 2.4 eV on Ni), from cells of slightly less and more volume with the shape and atoms relaxed, at 0 K", "program": "dft", "known_error": "In our tests of r²SCAN on nine mostly stiff crystals without moments, the gap's dE/d ln V was on average 1.0 eV from the measured one and its dE/dP 7 meV per GPa, though a soft crystal's error per GPa can be many times that, and those tests say nothing of a magnet's slopes."}, "notes": ["The remaining notes are on the crystal's structure and ground state.", "In our tests on oxides, the gap in r²SCAN with a U missed measured ones by 0.5 eV on average, and was about as often too wide as too narrow.", "r²SCAN+U can choose the wrong magnetic order, or give one to a crystal that really has none."], "structure": {"cell": {"a": 9.446, "b": 8.492, "c": 5.14, "beta": 94.99}, "sites": [["Zn", "8f", 0.1855, 0.0987, 0.291], ["Ni", "4e", 0, 0.4162, 0.25], ["As", "4e", 0, 0.7582, 0.25], ["O", "8f", 0.0992, 0.2629, 0.0743], ["O", "8f", 0.1063, 0.4137, 0.6253], ["O", "8f", 0.1262, 0.1065, 0.6457]], "relaxed_in": "r²SCAN+U (U = 2.4 eV on Ni)", "starting_structure": "a calculated one from the Alexandria database"}, "values": {"gap_slope_with_pressure_meV_per_GPa": 9.9, "gap_slope_with_log_volume_eV": -1.71, "least_direct_gap_slope_with_log_volume_eV": -1.77, "log_moment_slope_with_log_volume": 1.23, "hydrostatic_bulk_modulus_GPa": 173}, "ground_state": {"method": "r²SCAN+U", "program": "dft", "energy_above_hull_meV_per_atom": 18, "band_gap_eV": 1.09, "magnetic_order": "antiferromagnetic"}, "notes_on_the_results": {"notes": ["With 2% less and more volume (steps of 0.02 in ln V), and the shape and atoms relaxed, in the same magnetic order, the pressure changes by +3.61 and −3.31 GPa, which is a bulk modulus of 173 GPa. Each 1% of volume changes a by 0.44%, b by 0.26% and c by 0.31%, and the angles too.", "The r²SCAN+U gap changes by +32 meV when squeezed and by −36 meV when stretched, so dE/d ln V is −1.71 eV and dE/dP is 9.9 meV per GPa.", "The least direct gap changes by +33 meV when squeezed and by −37 meV when stretched, so its dE/d ln V is −1.77 eV and its dE/dP is 10.2 meV per GPa.", "The integral of the spin density's size, which is 0.15 μB per atom, changes by −2.37% when squeezed and by +2.56% when stretched, so d ln m/d ln V is 1.23."]}, "run_times": {"this_property": ["r²SCAN+U relaxation in a fixed cell, 7 runs (40 atoms, 90 k-points, spin-polarised): from 47 s (3 steps) to 2.1 min (6 steps) on 16 vCPUs (AMD EPYC), summing to 9.2 min.", "r²SCAN+U single point with band energies, 3 runs (40 atoms, 90 k-points, bands at 57 k-points, spin-polarised): 55 to 73 s each on 16 vCPUs (AMD EPYC), summing to 3.2 min.", "Together these used 3.3 vCPU-hours."]}}